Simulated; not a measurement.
{"formula": "YbIn2Se4", "space_group": "Cccm", "property": "Bader charges", "method": {"name": "r²SCAN+rVV10, with Bader's analysis of the density", "program": "our DFT code", "known_error": "In our tests on over 100 crystals, our DFT code's and VASP's mean charges of an element differed by 0.01 e in the median, and by about 0.3 e at most, in perchlorates, where our DFT code's match a calculation with all the electrons."}, "notes": ["A Bader charge is not an oxidation state: in a salt it's usually smaller, and in an alloy it also counts how the atoms share the space.", "Our own script averages the atoms' charges, and gives any maximum of the density on a bond between two like atoms of a non-metal or metalloid to those atoms.", "The values leave out spin–orbit coupling.", "The remaining notes are on the crystal's structure and ground state.", "r²SCAN binds trivalent Yb too weakly, by about 0.6 eV for each Yb atom beyond its usual error, and divalent YbCl₂ by 0.4, in our tests against measurement.", "r²SCAN puts ytterbium's filled 4f states too high, so the real gap may be much wider than r²SCAN's."], "structure": {"cell": {"a": 6.792, "b": 10.431, "c": 10.553}, "sites": [["Yb", "4a", 0, 0, 0.25], ["In", "8l", 0.0049, 0.2808, 0], ["Se", "8k", 0.25, 0.25, 0.1889], ["Se", "8l", 0.2114, 0.936, 0]], "relaxed_in": "r²SCAN+rVV10", "starting_structure": "a calculated one from the Materials Project"}, "values": {"mean_charges_e": {"Yb": 1.58, "In": 1.12, "Se": -0.95}, "mean_basin_volumes_Å3": {"Yb": 17.9, "In": 19.0, "Se": 32.4}}, "ground_state": {"method": "r²SCAN+rVV10", "program": "our DFT code", "energy_above_hull_meV_per_atom": 40, "magnetic_order": "none"}, "run_times": {"this_property": ["Our DFT code, r²SCAN+rVV10 single point with Bader charges (14 atoms, 256 k-points): 37 s on 16 vCPUs (AMD EPYC)."]}}